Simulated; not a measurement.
{"material": "amorphous SiO₂/largely crystalline HfO₂ with an oxide layer of 75% Ce and 25% Gd", "family": "dipole layers between amorphous silica and largely crystalline hafnia", "design": {"dopant": "Ce", "codopant": "Gd", "share": 25}, "added_cations_1e14_per_cm2": {"Ce": 5.44, "Gd": 1.81}, "method": "Learned potentials made this structure. NEP89 quenched the two films, and PET-MAD relaxed them, and then, with every mass set to 25 u, melted the middle of the stack at 5000 K, held it at 3200 K for 4.5 ps, cooled it to 1400 K in 9 ps and then to 100 K, and relaxed it. r²SCAN in VASP at 420 eV (PAW, Γ point, dipole correction) then relaxed it for up to 12 steps, towards 0.12 eV/Å. Atoms tagged 0 stayed where the potentials put them, and those tagged 2 moved as one body. A threshold shift is the vacuum step of a blank, which is the same stack with a layer of HfO₂, less this stack's. The learned potential is poor for open 4f shells, so it melted Y in place of Gd, and only the DFT relaxation tells the two apart. There Gd is trivalent, with its 4f electrons held in the core, so their levels are left out of the gap. Our DFT code has no PAW file of Eu, Gd or Yb with 4f in the core, so VASP calculated these cells. The undoped ones are our DFT code's.", "check_against_measurements": "This method missed its check: for six elements, differences between mean shifts were 0.32 V off, where 0.25 was allowed and predicting no change gives 0.44. That supports a large change's direction, and not its size. The other quantities are unchecked. No measured shift was compared for Ce. Measured with Gd alone, in other stacks: about −0.35 V from a cap of unknown dose, though +0.11 V without the gate's silicon overlayer (Caraveo-Frescas et al., Applied Physics Letters, 2012).", "limits": "There is no silicon channel, gate metal or fixed charge, and the layer was put at the interface by hand. The potentials have no explicit long-range electrostatics. PET-MAD's energies favour large dipoles more than r²SCAN's do, so it probably exaggerates differences between layers. The slab's free faces can set its gap. The melt's height is fixed by an assumed volume for each oxide, which the added thickness mostly repeats.", "note": "This is one small glass. Its step scatters from glass to glass by 0.6 to 1.2 V, depending on the layer, so only the mean of many is a prediction. A state's shares are of its weight inside VASP's PAW spheres, and another division would give other shares.", "zero_of_the_shifts": "The blank only adds HfO₂ to HfO₂, which should shift nothing, yet its vacuum step lies 0.26 ± 0.05 V from that of the stack with no layer, for an unknown cause. So the zero of these shifts is unsure by about that much, and those from the blank were mostly more negative than the measured ones.", "threshold_shift_of_all_cells_V": {"mean": -0.508, "standard_error": 0.065, "cells": 121, "mean_from_the_stack_with_no_layer": -0.233}, "r2SCAN": {"vacuum_step_hafnia_less_silica_eV": -2.258, "slab_gap_eV": 1.053, "highest_filled_state_shares": {"Si": 0.01, "O": 0.97, "Hf": 0.0, "Gd": 0.02, "Ce": 0.0}, "lowest_empty_state_shares": {"Si": 0.0, "O": 0.01, "Hf": 0.0, "Gd": 0.0, "Ce": 0.99}, "threshold_shift_V": 0.176, "largest_force_left_eV_per_angstrom": 0.17, "dopants": {"Ce": {"effective_coordination_number": 5.21, "oxygen_bond_angstrom": 2.243, "share_of_its_oxygens_on_Si": 0.48, "share_of_its_oxygens_on_Hf": 0.44}, "Gd": {"effective_coordination_number": 4.25, "oxygen_bond_angstrom": 2.232, "share_of_its_oxygens_on_Si": 0.89, "share_of_its_oxygens_on_Hf": 0.11}}, "Si_O_Si_bridges": 39, "oxygens_on_one_Si": 18, "O_O_bonds": 0}, "structure_from_the_learned_potentials": {"cell_angstrom": [10.5, 10.5, 29.0], "elements": "Si Si Si O O Si O Si O O O O O Si O Si O Si O O O Si O O Si O O O O O Si Si Si O Si Si O Si O O O O Si O Si O O O O O Si Si O O O Si Si O O O Si O O Si O O O O O O O O Hf O O O Hf O O O O O O O O O O O Hf Hf O O O O Hf O Hf Hf Hf Hf Hf O O O O Hf O Hf O Hf Hf O O O O Hf O O Hf O Hf Hf Hf O O Hf Hf O Hf Hf O O O O Hf O O O O O O O O O O Gd O Ce O O O O O O Ce O O Ce O O Ce Ce O Ce Gd O O", "tags": "10000010011110101010001000001111110011000001101000111111111011110110100012221221221222211111122111212121121212221121112221122111221221211122122111111111111111111111111", "positions_angstrom": [[4.466, 8.579, 11.954], [4.351, 6.326, 8.635], [2.448, 8.462, 7.787], [2.838, 4.144, 5.946], [7.627, 9.33, 5.089], [5.653, 1.527, 7.536], [5.165, 0.754, 8.848], [7.677, 0.293, 5.783], [6.146, 0.677, 6.217], [1.017, 4.852, 12.453], [6.82, 2.478, 12.501], [3.96, 6.186, 10.152], [3.108, 7.833, 12.291], [7.079, 5.138, 5.889], [10.255, 9.209, 15.222], [1.261, 4.443, 6.196], [2.321, 3.747, 10.043], [0.442, 7.311, 6.137], [4.353, 9.5, 10.616], [1.574, 8.473, 6.403], [0.241, 3.421, 5.395], [9.214, 2.897, 5.712], [9.38, 3.216, 12.659], [8.537, 1.519, 5.052], [8.112, 7.9, 5.719], [5.745, 7.101, 8.477], [7.882, 7.853, 7.34], [10.353, 6.924, 7.588], [10.229, 3.964, 10.246], [9.445, 0.828, 13.698], [0.293, 7.363, 9.139], [8.996, 8.472, 11.517], [6.719, 3.925, 13.205], [1.065, 6.084, 9.8], [7.291, 6.694, 8.329], [4.309, 4.074, 6.625], [4.665, 9.061, 15.876], [6.96, 6.55, 11.426], [3.362, 9.729, 8.135], [4.557, 2.524, 6.937], [8.149, 4.062, 5.327], [8.451, 0.153, 7.201], [8.473, 1.536, 8.069], [9.706, 7.988, 10.135], [3.89, 0.002, 9.471], [7.405, 5.312, 7.481], [1.403, 8.509, 9.016], [3.285, 7.091, 7.701], [7.002, 2.208, 8.139], [9.685, 7.836, 5.284], [4.713, 5.22, 15.012], [0.169, 3.664, 11.823], [7.593, 6.394, 9.899], [6.617, 5.104, 12.071], [9.996, 8.976, 12.689], [9.346, 9.718, 13.996], [4.401, 10.138, 14.656], [8.981, 1.335, 9.579], [8.082, 8.221, 16.886], [4.376, 4.826, 8.06], [2.48, 2.395, 11.017], [8.238, 7.195, 12.192], [4.832, 9.579, 13.208], [1.008, 4.499, 9.402], [0.984, 4.418, 7.816], [2.897, 1.127, 10.106], [2.318, 7.96, 16.482], [9.368, 2.627, 7.309], [8.028, 9.751, 11.272], [7.318, 6.586, 5.154], [1.026, 5.926, 5.559], [5.529, 4.662, 5.699], [1.41, 9.838, 19.817], [3.849, 6.389, 22.125], [6.336, 1.143, 23.884], [3.849, 9.889, 22.127], [6.499, 3.062, 19.859], [6.378, 6.39, 21.927], [1.131, 6.385, 21.948], [8.264, 1.269, 16.451], [6.335, 4.64, 23.882], [3.536, 1.135, 23.945], [5.216, 2.856, 18.322], [8.776, 8.137, 23.948], [1.09, 4.636, 23.904], [6.336, 8.146, 23.877], [9.105, 2.882, 22.133], [7.661, 4.744, 20.178], [6.474, 9.68, 19.87], [3.821, 8.275, 17.758], [5.223, 8.127, 20.278], [10.473, 4.649, 20.306], [8.126, 2.585, 18.883], [6.378, 9.896, 21.923], [2.388, 6.386, 23.528], [0.088, 9.767, 18.199], [1.268, 6.315, 19.686], [9.096, 4.53, 18.689], [10.223, 1.134, 22.428], [9.522, 1.22, 18.154], [7.629, 9.887, 23.512], [2.511, 4.64, 20.034], [1.132, 9.887, 21.947], [2.902, 0.339, 14.635], [7.797, 9.439, 14.408], [2.387, 2.885, 23.527], [10.093, 6.444, 18.439], [10.22, 4.634, 22.43], [7.689, 7.953, 19.859], [7.628, 6.387, 23.515], [2.387, 9.886, 23.528], [9.105, 9.885, 22.131], [0.047, 8.214, 20.304], [2.652, 1.065, 20.213], [6.38, 2.885, 21.925], [1.402, 2.879, 19.848], [5.303, 0.928, 15.12], [1.331, 3.488, 15.007], [7.628, 2.883, 23.514], [3.536, 8.136, 23.944], [4.967, 4.639, 22.408], [3.8, 4.548, 18.364], [6.364, 6.344, 19.661], [1.133, 2.88, 21.946], [3.851, 2.888, 22.129], [9.17, 8.275, 18.567], [4.006, 1.192, 18.739], [3.976, 4.399, 16.236], [4.966, 8.14, 22.406], [4.968, 1.139, 22.408], [2.067, 5.61, 17.833], [1.092, 8.138, 23.905], [8.774, 4.633, 23.946], [2.737, 2.718, 18.263], [10.221, 8.137, 22.43], [5.133, 4.673, 20.163], [0.04, 1.053, 20.161], [5.912, 6.205, 15.352], [1.092, 1.138, 23.905], [8.778, 1.133, 23.946], [0.306, 1.278, 16.482], [9.106, 6.386, 22.136], [3.535, 4.638, 23.943], [5.5, 1.118, 20.259], [5.734, 7.562, 11.695], [2.906, 5.773, 11.901], [5.26, 3.968, 14.042], [6.95, 10.139, 16.247], [0.978, 2.21, 11.647], [10.185, 6.331, 15.203], [3.421, 2.803, 12.258], [8.058, 10.25, 18.728], [3.396, 5.722, 14.191], [9.218, 4.276, 16.602], [8.07, 6.114, 15.792], [0.045, 3.002, 18.412], [4.751, 6.489, 18.23], [1.407, 9.979, 16.136], [2.464, 8.033, 19.399], [7.476, 5.776, 17.966], [9.668, 2.781, 15.044], [1.523, 5.656, 15.65], [5.268, 9.935, 18.25], [8.424, 1.336, 11.607], [3.41, 2.572, 14.402], [2.736, 10.2, 18.034], [7.794, 4.27, 14.386]]}, "structure_after_r2SCAN": {"cell_angstrom": [10.5, 10.5, 29.0], "elements": "Si Si Si O O Si O Si O O O O O Si O Si O Si O O O Si O O Si O O O O O Si Si Si O Si Si O Si O O O O Si O Si O O O O O Si Si O O O Si Si O O O Si O O Si O O O O O O O O Hf O O O Hf O O O O O O O O O O O Hf Hf O O O O Hf O Hf Hf Hf Hf Hf O O O O Hf O Hf O Hf Hf O O O O Hf O O Hf O Hf Hf Hf O O Hf Hf O Hf Hf O O O O Hf O O O O O O O O O O Gd O Ce O O O O O O Ce O O Ce O O Ce Ce O Ce Gd O O", "tags": "10000010011110101010001000001111110011000001101000111111111011110110100012221221221222211111122111212121121212221121112221122111221221211122122111111111111111111111111", "positions_angstrom": [[4.65, 8.445, 11.916], [4.351, 6.326, 8.635], [2.448, 8.462, 7.787], [2.838, 4.144, 5.946], [7.627, 9.33, 5.089], [5.653, 1.527, 7.536], [5.213, 0.707, 8.844], [7.677, 0.293, 5.783], [6.146, 0.677, 6.217], [0.98, 4.753, 12.43], [6.88, 2.257, 12.49], [3.936, 6.206, 10.152], [3.304, 7.776, 12.448], [7.079, 5.138, 5.889], [10.695, 9.034, 15.068], [1.261, 4.443, 6.196], [2.344, 3.656, 9.951], [0.442, 7.311, 6.137], [4.458, 9.331, 10.558], [1.574, 8.473, 6.403], [0.241, 3.421, 5.395], [9.214, 2.897, 5.712], [9.447, 2.974, 12.624], [8.537, 1.519, 5.052], [8.112, 7.9, 5.719], [5.745, 7.101, 8.477], [7.882, 7.853, 7.34], [10.353, 6.924, 7.588], [10.261, 3.834, 10.222], [9.625, 0.544, 13.592], [0.335, 7.292, 9.118], [9.096, 8.267, 11.493], [6.87, 3.722, 13.15], [1.07, 6.012, 9.82], [7.291, 6.694, 8.329], [4.309, 4.074, 6.625], [4.855, 8.858, 15.723], [7.093, 6.364, 11.408], [3.362, 9.729, 8.135], [4.557, 2.524, 6.937], [8.149, 4.062, 5.327], [8.451, 0.153, 7.201], [8.473, 1.536, 8.069], [9.692, 7.874, 10.058], [3.974, -0.089, 9.478], [7.405, 5.312, 7.481], [1.431, 8.458, 9.043], [3.285, 7.091, 7.701], [7.002, 2.208, 8.139], [9.685, 7.836, 5.284], [4.876, 5.063, 14.934], [0.203, 3.528, 11.786], [7.636, 6.31, 9.866], [6.872, 4.882, 12.01], [10.249, 8.717, 12.541], [9.684, 9.433, 13.892], [4.864, 10.014, 14.551], [8.987, 1.261, 9.571], [8.461, 7.881, 16.822], [4.376, 4.826, 8.06], [2.579, 2.361, 10.957], [8.38, 6.982, 12.19], [5.188, 9.493, 13.069], [1.019, 4.434, 9.389], [0.984, 4.418, 7.816], [3.005, 1.02, 10.177], [2.629, 7.588, 16.426], [9.368, 2.627, 7.309], [8.097, 9.53, 11.341], [7.318, 6.586, 5.154], [1.026, 5.926, 5.559], [5.529, 4.662, 5.699], [1.932, 9.501, 19.617], [4.4, 6.034, 21.908], [6.887, 0.788, 23.668], [4.4, 9.534, 21.91], [7.019, 2.716, 19.65], [6.929, 6.035, 21.711], [1.682, 6.03, 21.732], [8.787, 1.002, 16.328], [6.886, 4.286, 23.665], [4.087, 0.781, 23.728], [5.708, 2.512, 18.151], [9.326, 7.782, 23.731], [1.641, 4.281, 23.688], [6.887, 7.791, 23.661], [9.656, 2.528, 21.916], [8.172, 4.404, 19.97], [6.998, 9.317, 19.676], [4.234, 7.914, 17.569], [5.755, 7.778, 20.097], [10.974, 4.324, 20.089], [8.646, 2.266, 18.674], [6.928, 9.541, 21.707], [2.938, 6.032, 23.311], [0.601, 9.436, 18.012], [1.761, 5.979, 19.528], [9.581, 4.204, 18.49], [10.774, 0.779, 22.211], [10.067, 0.891, 17.969], [8.179, 9.533, 23.296], [3.02, 4.289, 19.884], [1.683, 9.533, 21.73], [3.449, 0.371, 14.598], [8.19, 8.98, 14.359], [2.938, 2.53, 23.311], [10.611, 6.123, 18.195], [10.771, 4.279, 22.214], [8.203, 7.596, 19.658], [8.179, 6.032, 23.298], [2.938, 9.532, 23.312], [9.656, 9.53, 21.914], [0.552, 7.862, 20.1], [3.172, 0.721, 20.033], [6.931, 2.531, 21.708], [1.905, 2.549, 19.641], [6.005, 0.558, 15.076], [1.439, 3.317, 14.894], [8.179, 2.529, 23.297], [4.086, 7.782, 23.727], [5.518, 4.284, 22.192], [4.294, 4.209, 18.227], [6.853, 6.005, 19.48], [1.684, 2.526, 21.729], [4.402, 2.533, 21.912], [9.689, 7.954, 18.397], [4.509, 0.843, 18.568], [4.35, 4.098, 16.155], [5.517, 7.786, 22.19], [5.519, 0.784, 22.191], [2.537, 5.274, 17.743], [1.642, 7.783, 23.688], [9.325, 4.279, 23.729], [3.24, 2.371, 18.102], [10.772, 7.782, 22.213], [5.66, 4.318, 19.979], [0.573, 0.728, 19.954], [6.052, 6.103, 15.211], [1.643, 0.783, 23.688], [9.329, 0.778, 23.73], [0.833, 0.956, 16.307], [9.656, 6.031, 21.919], [4.085, 4.283, 23.726], [6.025, 0.763, 20.046], [5.842, 7.332, 11.696], [2.894, 5.724, 11.915], [5.4, 3.869, 13.898], [7.415, 9.814, 16.171], [1.113, 2.132, 11.658], [10.34, 6.313, 15.04], [3.536, 2.906, 12.13], [8.594, 9.924, 18.573], [3.434, 5.433, 14.239], [9.729, 4.129, 16.395], [8.279, 5.894, 15.613], [0.538, 2.696, 18.201], [5.2, 6.158, 18.096], [1.937, 9.687, 15.933], [2.962, 7.698, 19.243], [7.897, 5.422, 17.782], [9.888, 2.483, 14.915], [1.535, 5.455, 15.762], [5.775, 9.548, 18.071], [8.446, 1.11, 11.589], [3.455, 2.603, 14.269], [3.233, 9.853, 17.888], [7.925, 3.981, 14.385]]}, "run_times": ["melt and quench of 2 cells with the learned potential PET-MAD, 64 runs (167 atoms): 2,707 to 6,148 s each on 4 vCPUs (AMD EPYC, Intel Xeon).", "r²SCAN relaxation in VASP, 127 runs (167 atoms): 1,610 to 22,745 s each on 16 vCPUs (AMD EPYC, Intel Xeon).", "HSE06 single point in VASP, 4 runs (167 atoms): 1,684 to 2,945 s each on 16 vCPUs (AMD EPYC, Intel Xeon).", "r²SCAN relaxation in VASP, with no result as it passed its time limit: 24,004 s on 16 vCPUs (Intel Xeon)."]}